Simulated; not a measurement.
{"formula": "HfVPd6", "space_group": "P6_3/mmc", "property": "altermagnetism and spin splitting", "method": {"name": "r²SCAN", "program": "dft", "known_error": "Its classing of a given order agreed with a second analysis for all 137 antiferromagnets in our tests, and r²SCAN overstated the largest splitting by 40% in the one metal that we set against photoemission (Yang et al., arXiv:2405.12575)."}, "notes": ["In the calculated order, spins are opposed in all of the V–V pairs at 4.54 Å and in none at 5.56 Å. The real crystal's pattern can be another.", "The remaining notes are on the crystal's structure and ground state.", "r²SCAN can give a metal moments that are too large, or that the real one lacks, and can choose the wrong order."], "values": {"is_altermagnet": true, "largest_spin_moment_within_a_sphere_μB": 1.79, "wave_type": "g", "mean_splitting_in_the_top_1_eV_of_filled_states_eV": 0.023, "mean_splitting_in_the_bottom_1_eV_of_empty_states_eV": 0.044, "largest_splitting_in_those_filled_states_eV": 0.29, "largest_spin_polarisation_of_a_current_percent": 0, "is_clearly_below_other_sorts_of_order": null, "best_other_order_less_best_altermagnet_meV_per_magnetic_atom": 8.2}, "structure": {"cell": {"a": 5.557, "c": 9.087}, "sites": [["Hf", "2c", "1/3", "2/3", 0.25], ["V", "2a", 0, 0, 0], ["Pd", "6g", 0.5, 0, 0], ["Pd", "6h", 0.8347, 0.6694, 0.25]], "relaxed_in": "r²SCAN", "starting_structure": "a calculated one, made by putting other elements into a structure from the Materials Project or the Crystallography Open Database and relaxing it with the learned potential PET-OMat"}, "ground_state": {"method": "r²SCAN", "program": "dft", "energy_above_hull_meV_per_atom": 1, "magnetic_order": "antiferromagnetic"}, "notes_on_the_results": {"notes": ["It is an altermagnet, of g-wave type. No translation or inversion takes one spin's atoms to the other's, but a sixfold screw rotation does. So the two spins' bands are split, with a sign that changes across four surfaces through Γ. Of the orders that were searched, the best that isn't an altermagnet lies 11 meV per V higher. That compares the best order of each sort on the structure and k-points of the search's rougher runs, and so leaves out what each gains by relaxing. An order that alternates from cell to cell is no altermagnet. For each of the 3 distinct ways to double the cell, the one that is most like this order was also run, with no atom moved from this order's own relaxed structure. The lowest of those, which alternates across the (001) planes, lies 8.2 meV per V higher. The energy that is given for the best other order counts the lowest of the doubled cells too.", "The splittings leave out spin–orbit coupling, and are between each band and the same band of the other spin at its k-point. A mean splitting is over a mesh of 1,009 k-points that is skewed to keep off the planes where symmetry allows no splitting. The largest splitting found in the top 1 eV of the filled states is 0.29 eV, between −0.34 and −0.05 eV from the Fermi level, at a point near k = (0.26, 0.01, 0.17). Bands are paired in order of energy, which understates a splitting where they cross. By its symmetry, a current is unpolarised in every direction. Here k is in the reciprocal axes of the conventional cell."]}, "run_times": {"this_property": ["r²SCAN single point with band energies, 2 runs (16 atoms, 486 k-points, bands at 252 k-points, spin-polarised): 2.2 to 2.7 min each on 16 vCPUs (Intel Xeon).", "r²SCAN single point, 4 runs (spin-polarised): from 25 s (16 atoms, 192 k-points) to 3.9 min (32 atoms, 96 k-points) on 16 vCPUs (Intel Xeon), summing to 8.4 min.", "Together these used 3.6 vCPU-hours."]}}